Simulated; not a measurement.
{"formula": "BeSe", "space_group": "P6_3/mmc", "property": "elastic stiffness", "method": {"name": "r²SCAN, from the stresses under strains of about 1% with the atoms relaxed, at 0 K", "program": "dft", "known_error": "In our tests of r²SCAN on semiconductors and insulators without moments, the bulk modulus was typically 6% from the measured one (167 crystals), and the shear modulus 4%, mostly too high (57)."}, "notes": ["The constants are the independent ones, in Voigt's notation, with x along a and y in the plane of a and b.", "The first three moduli are a polycrystal's, as Hill's means of Reuss's and Voigt's bounds, and they give the sound speeds and the Debye temperature. The hydrostatic bulk modulus is a single crystal's, in the limit of zero pressure. The minimum conductivity is Cahill's estimate of what vibrations alone would carry in the same solid fully disordered, at high temperature, and isn't the crystal's.", "An elastically stable crystal can still have unstable vibrations."], "caution": "Some of these results are doubtful; see the notes after them.", "values": {"bulk_modulus_GPa": 92.5, "shear_modulus_GPa": 21.4, "young_modulus_GPa": 59.5, "poisson_ratio": 0.39, "elastically_stable": true, "elastic_constants_GPa": {"C11": 151, "C12": 86.3, "C13": 40.5, "C33": 196, "C44": 5.8}, "density_g_per_cm3": 4.92, "hydrostatic_bulk_modulus_GPa": 92.5, "bulk_modulus_bounds_GPa": [92.5, 92.5], "shear_modulus_bounds_GPa": [11.9, 30.8], "universal_anisotropy_index": 7.9, "bulk_over_shear_modulus": 4.33, "young_moduli_along_x_y_z_GPa": [99.8, 99.8, 183], "linear_compressibilities_along_x_y_z_per_TPa": [3.6, 3.6, 3.61], "longitudinal_sound_speed_km_per_s": 4.96, "transverse_sound_speed_km_per_s": 2.08, "mean_sound_speed_km_per_s": 2.36, "debye_temperature_K": 285, "minimum_lattice_thermal_conductivity_W_per_m_K": 0.84}, "measured": ["Measured on BeSe (zincblende, F-43m): bulk modulus 92 GPa.", "Measured on BeSe (F-43m): bulk modulus 92.2 GPa.", "Measured on BeSe (zinc blende (B3), F-43m): bulk modulus 92.2 GPa (powder, 300 K).", "Measured on BeSe (F-43m): density 4.32 g/cm³.", "Measured on BeSe (sphalerite, F-43m): density 4.315 g/cm³."], "structure": {"cell": {"a": 3.514, "c": 5.549}, "sites": [["Be", "2a", 0, 0, 0], ["Se", "2c", "1/3", "2/3", 0.25]], "relaxed_in": "r²SCAN", "starting_structure": "a calculated one from the Open Quantum Materials Database"}, "ground_state": {"method": "r²SCAN", "program": "dft", "energy_above_hull_meV_per_atom": 565, "magnetic_order": "none"}, "notes_on_the_results": {"notes": ["The crystal is so anisotropic that its polycrystal's shear modulus, and what follows from that, is only a rough guide.", "The remaining notes are on the crystal's structure and ground state.", "The crystal lies 565 meV per atom above another structure of this formula, one from the Materials Project in space group F-43m.", "At its size, the gap in r²SCAN is typically 20 to 40% too narrow, by our tests, and can be under half the real one."]}, "run_times": {"this_property": ["r²SCAN relaxation in a fixed cell for the elastic constants, 2 runs (4 atoms, 1,152 k-points, 1 step): 4 to 5 s each on 4 vCPUs (Intel Xeon 6975P-C).", "r²SCAN relaxation in a fixed cell for the elastic constants, 2 runs (4 atoms, 1,152 k-points, 3 steps): 7 to 14 s each on 16 vCPUs (AMD EPYC).", "Together these used 6.2 vCPU-minutes."]}}